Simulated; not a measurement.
{"film": "amorphous In–Ga oxide (In:Ga = 1:5)", "defect": "one N in place of an O", "series": "N atoms in place of O in amorphous In–Ga oxide (In:Ga = 1:5), from site to site", "method": "Plane-wave PAW DFT in our DFT code, at the one k-point (¼, ¼, ¼) and at the film's own fixed lattice. r²SCAN found the structures, with the middle of a smooth cutoff at 330 eV in the searches and then at 540 eV. HSE06, DD-PBE0 and HISS are single points at those structures, at 510 eV. DD-PBE0 has 1/ε∞ = 0.298 of exact exchange, by the film's calculated ε∞, and HISS is a double range-separated hybrid. An even number of electrons was relaxed without spin, and then tested for a lower magnetic state in r²SCAN, but not in the hybrids. \"HSE06, relaxed\" is no single point, but has each structure converged again in HSE06. At each charge DFT relaxed starting structures about the site. Where a first round of those gave a form of the wanted sort, with an even number of electrons, a learned potential proposed more. The lowest form of that sort was taken, which needn't be the lowest in the cell. Where hops were searched, it then settled, step by step, into any lower minimum that it reaches with its charge kept, either over less than 0.2 eV or, if that minimum is no hop away, by a way no higher than its lowest hop. The film wasn't annealed about it. At −1 it's the ion N³⁻ at the chosen O's site, or within 2.5 Å of it. At 0 that N has one hole, and at +1 it's bonded to a neighbouring O, wherever the two then lie. A lone N with two holes, or one that is bonded to several O, wasn't searched. A single hole counts as trapped if two atoms have at least 0.45 of its spin in r²SCAN, by Hirshfeld's moments. r²SCAN tends to spread a hole, and to distort the film too little about it. It may find none where a hybrid would, and the hybrids' single points may bind one too weakly. That, or a missed form, would make the correlation energy U too low. A formation energy has the Fermi level at the same method's conduction edge, counts N from ½N₂ and O from ½O₂ at rest, and has Kumagai and Oba's correction for a charge's images. A level (q/q′) is the Fermi level at which those charges' lowest forms tie. Unless they say otherwise, levels are counted from the same method's conduction edge in the perfect cell, with its atoms at rest, so a positive one is in the band. The valence edge is that cell's highest filled level, and a level under it means that the holes would rather be in the band. Two charges' forms may lie at different places, and what is calculated from both then includes the energy of that move. The edges are from a 2×2×2 mesh through Γ. Electrons that spread over more than a quarter of the atoms are the band's, and give no value. Atoms' charges and spins, lengths and harmonic wavenumbers are r²SCAN's, the last with all but the defect's own atoms held. A free energy adds the ideal gases, those atoms' modes and an O₂'s spin states, less the chosen O's three modes for each O of the film that those atoms include or replace, and no other change in the film's vibrations or edges. To see whether the glass itself had relaxed, each of r²SCAN's forms was undone and relaxed, which can miss a gain. A form one hop away wasn't, and may include one. It's the end of a hop that was recorded, and others may end lower. In, Ga and Zn count as bonded to O, F or N within 2.65, 2.35 and 2.5 Å, and to Cl within 0.35 more. Two anions are bonded within 2.1 Å, or 2.3 with Cl. A metal's count of O leaves out an added O₂. Its bond to O is broken or made if it passes that length by 0.15 Å on both sides. Coordinates are in Å from the middle of the defect's anions, or from the O that has most of a lone hole, as are a form's distances to the chosen site and to other forms. The film's change leaves out any atom that is added or taken out, with its bonds.", "film's_making": "The film is modelled by 8 cubic, periodic and stoichiometric cells of 180 atoms, with no surface and no hydrogen of their own. A learned potential cooled each from a melt, at 10 K/ps from 1,900 to 700 K, at no pressure. r²SCAN relaxed the cells to zero pressure, though a cube keeps a shear stress of about 1 GPa, and aged them: it put a vacancy (neutral, and +2) or a proton at each O, or a hydride beside each metal atom, relaxed, undid that and relaxed again, and kept any form that was over 0.04 eV lower with no O–O or metal–metal bond. A wider search can still find lower ones. A sputtered or ALD film isn't made so, and its structure may differ.", "known_errors": "At 30 sites of ten such defects in three compositions, r²SCAN's search was repeated with up to twice the starts and other random shakes. Of their 55 forms, 51 kept their energy within 0.05 eV. The other four differed by 0.3 to 0.5 eV (20 to 35% of r²SCAN's mean gap), two each way, so a search can miss a lower form. In cells four times as large, relaxed again in r²SCAN at the lower cutoff and with no new search, 55 formation energies moved by 0.13 eV, and 39 levels by 0.12 (root mean squares; both about 9% of that gap). Those of charged added O, of two holes and of two trapped electrons moved by up to 0.5. At the same structures, 16 r²SCAN levels differed in VASP by 0.04 eV, and 47 formation energies by 0.08 (root mean squares; 3 and 6% of that gap). From each method's conduction edge, 27 two-electron levels of added O, and of N, F or Cl in an O's place, lay on average 0.60 eV higher in r²SCAN than in the RPA with G₀W₀'s edge, and 0.42 higher in HSE06 (20 and 14% of G₀W₀'s gap). DD-PBE0's and HISS's differed from the RPA's by 2 and 4% of it (root mean squares).", "lab_check": "No energy or level of this defect in an amorphous film was compared with a measurement, so those and their trends with composition are unchecked. In crystals, the enthalpies of making Zn₃N₂, GaN and InN from their metals' oxides and N₂, with O₂ given off, were compared with measured ones, at 298 K and with r²SCAN's harmonic modes. HSE06's were 8% too low (0.39 eV for each N; a root mean square), which misses our bar of 0.2 eV, DD-PBE0's 8%, r²SCAN's 6% and HISS's 3%. HSE06's changes between metals were off by 22% of the measured changes, within our bar of 50%. In crystalline ZnO, the (0/−1) level's depth under the conduction edge was compared with a measured optical threshold. HSE06's was 45% too shallow (0.95 eV), which misses our bar of 0.3 eV, r²SCAN's 72%, DD-PBE0's 30% and HISS's 27%, though a threshold can overstate a level's depth. There HSE06 puts most of the neutral form's hole on N, as is observed. The level's change between oxides is unchecked. HSE06's gap of amorphous InGaZnO₄ is 21% under measured ones, and DD-PBE0's and HISS's are 8 to 9% over.", "cell": {"atoms": "In12 Ga60 O108", "side_Å": 13.06, "film's_density_g/cm³": 5.5}, "site": "cell 3, site 161 (Ga3), an O that was chosen at random, apart from its cell's others, though its defect then led to a lower form of the cell", "that_O_in_the_perfect_film": {"its_metals_(and_how_many_O_each_has)": "Ga at 1.84 Å (4 O), Ga at 1.85 Å (4 O), Ga at 2.14 Å (6 O)", "Bader_charge_e": -1.3, "electron's_potential_energy_over_the_mean_at_O_eV": 0.27, "atoms_within_3.5_Å_of_it_xyz": "O 0.00 0.00 0.00; Ga -0.32 1.20 1.36; Ga 1.14 -1.38 0.47; Ga -0.60 -0.98 -1.81; O 0.20 -2.43 -0.77; O 2.33 1.61 -0.34; O 1.22 -0.52 -2.58; O 1.15 0.96 2.48; Ga 2.56 0.24 -1.54; O -1.68 0.41 -2.46; O -1.32 -2.07 1.83; O 2.74 -1.36 -0.40; O -2.25 -1.81 -1.11; O 0.00 2.98 0.85; O -1.45 0.64 2.73; O -3.26 0.11 0.75; O 1.57 -2.06 2.14; Ga -1.08 2.13 -2.40; O 0.71 2.49 -2.28"}, "cell's_gap_eV": {"r²SCAN": 2.08, "HSE06": 3.21, "DD-PBE0": 4.4, "HISS": 4.2, "HSE06, relaxed": 3.26}, "calculated_static_permittivity_in_the_correction": 11.8, "charges": [{"charge": "+1", "starting_structures": "33", "it_is": "N bonded to an O", "bonds": ["O–N at 1.550 Å"], "its_anions": [{"atom": "O", "its_metals_(and_how_many_O_each_has)": "Ga at 1.99 Å (5 O), Ga at 2.19 Å (6 O), In at 2.37 Å (6 O)", "Bader_charge_e": -0.92}, {"atom": "N", "its_metals_(and_how_many_O_each_has)": "Ga at 1.91 Å (3 O), Ga at 1.91 Å (3 O)", "Bader_charge_e": -0.91}], "from_the_chosen_site_Å": 1.42, "film's_change": {"furthest_move": "O by 0.66 Å", "move_over_0.5_Å": "1 O"}, "atoms_within_3.5_Å_xyz": "O 0.64 0.42 -0.12; N -0.64 -0.42 0.12; Ga 0.10 -2.13 0.54; Ga -1.44 0.51 1.59; Ga 1.41 -0.66 -1.61; Ga 0.15 2.52 -0.47; O -0.50 1.73 -2.09; In 1.82 0.99 1.86; O -1.19 2.31 1.04; O 1.61 -2.28 -0.49; O -0.03 0.49 2.81; O 0.01 -1.33 -2.60; Ga -1.77 -1.81 -1.85; O -0.97 -3.10 -0.65; O 2.50 -0.94 2.02; O 1.34 2.90 1.15; O 3.24 -0.52 -1.09; Ga -2.28 1.35 -2.24", "its_own_atoms'_wavenumbers_cm⁻¹": [730, 724, 494, 461, 382, 291], "highest_filled_Kohn–Sham_level,_where_it's_over_the_valence_edge_and_lies_at_the_defect,_from_the_conduction_edge_eV": {"r²SCAN": -1.89, "HSE06": -2.92, "DD-PBE0": -4.08, "HISS": -3.87, "HSE06, relaxed": -2.8}, "formation_energy_eV": {"r²SCAN": 5.23, "HSE06": 5.42, "DD-PBE0": 5.98, "HISS": 6.09, "HSE06, relaxed": 5.44}, "of_which_the_images'_correction_in_r²SCAN_eV": 0.13, "to_add_for_a_free_energy_eV": {"against": "1 bar of N₂ and 0.2 bar of O₂"}}, {"charge": "0", "starting_structures": "8, of which 1 shared their charge with a band, or had no bond to hold it", "its_anions": [{"atom": "N", "its_metals_(and_how_many_O_each_has)": "Ga at 1.89 Å (3 O), Ga at 1.91 Å (3 O), Ga at 2.11 Å (5 O)", "Bader_charge_e": -1.15, "spin": 0.78}], "atoms_with_at_least_0.1_of_the_hole's_spin": [{"atom": "N", "its_metals_(and_how_many_O_each_has)": "Ga at 1.89 Å (3 O), Ga at 1.91 Å (3 O), Ga at 2.11 Å (5 O)", "Bader_charge_e": -1.15, "spin": 0.78, "is_the_defect's_own_atom": true}], "from_the_chosen_site_Å": 0.03, "film's_change": {"furthest_move": "O by 0.16 Å"}, "atoms_within_3.5_Å_xyz": "N 0.00 0.00 0.00; Ga -0.30 1.21 1.42; Ga 1.21 -1.41 0.46; Ga -0.56 -0.97 -1.79; O 0.23 -2.47 -0.76; O 2.22 1.51 -0.29; O 1.25 -0.54 -2.59; O 1.16 1.04 2.56; O -1.68 0.40 -2.47; O -1.28 -2.05 1.82; O -2.21 -1.81 -1.08; Ga 2.62 0.21 -1.56; O 0.01 3.00 0.90; O 2.79 -1.42 -0.45; O -1.43 0.63 2.79; O -3.24 0.11 0.78; Ga -1.07 2.12 -2.37; O 1.62 -2.09 2.14; O 0.71 2.48 -2.25", "formation_energy_eV": {"r²SCAN": 4.28, "HSE06": 4.38, "DD-PBE0": 4.39, "HISS": 4.48, "HSE06, relaxed": 4.37}}, {"charge": "−1", "starting_structures": "23", "it_is": "a nitride ion", "its_anions": [{"atom": "N", "its_metals_(and_how_many_O_each_has)": "Ga at 1.87 Å (3 O), Ga at 1.87 Å (3 O), Ga at 2.03 Å (5 O), Ga at 2.21 Å (4 O)", "Bader_charge_e": -1.62}], "from_the_chosen_site_Å": 0.3, "film's_change": {"furthest_move": "Ga by 0.49 Å"}, "atoms_within_3.5_Å_xyz": "N 0.00 0.00 0.00; Ga -0.49 1.11 1.42; Ga 0.78 -1.55 0.70; Ga -0.84 -0.97 -1.58; Ga 1.94 0.13 -1.06; O -0.10 -2.57 -0.61; O 0.95 -0.62 -2.46; O 2.23 1.73 -0.18; O 2.42 -1.56 -0.15; O 0.91 1.02 2.69; O -1.97 0.37 -2.32; O -0.23 2.97 1.01; O 0.47 2.42 -2.10; O -2.50 -1.85 -0.94; O -1.53 -2.14 1.95; O -1.67 0.57 2.82; Ga -1.32 2.08 -2.23; Ga 1.16 3.22 -0.48; O 1.31 -2.17 2.37", "its_own_atoms'_wavenumbers_cm⁻¹": [760, 588, 413], "highest_filled_Kohn–Sham_level,_where_it's_over_the_valence_edge_and_lies_at_the_defect,_from_the_conduction_edge_eV": {"r²SCAN": -1.05, "HSE06": -1.98, "DD-PBE0": -3.11, "HISS": -2.82, "HSE06, relaxed": -2.05}, "formation_energy_eV": {"r²SCAN": 4.0, "HSE06": 3.72, "DD-PBE0": 3.26, "HISS": 3.52, "HSE06, relaxed": 3.69}, "of_which_the_images'_correction_in_r²SCAN_eV": 0.12, "to_add_for_a_free_energy_eV": {"against": "1 bar of N₂ and 0.2 bar of O₂", "100 °C": -0.05}}], "between_the_charges'_forms_in_r²SCAN_Å": {"+1 and 0": 1.4, "+1 and −1": 1.2, "0 and −1": 0.3}, "levels_from_the_conduction_edge_eV": {"(+1/−1)": {"r²SCAN": -0.62, "HSE06": -0.85, "DD-PBE0": -1.36, "HISS": -1.29, "HSE06, relaxed": -0.87}, "(+1/0)": {"r²SCAN": -0.96, "HSE06": -1.05, "DD-PBE0": -1.59, "HISS": -1.62, "HSE06, relaxed": -1.06}, "(0/−1)": {"r²SCAN": -0.28, "HSE06": -0.65, "DD-PBE0": -1.13, "HISS": -0.96, "HSE06, relaxed": -0.68}}, "those_levels_over_the_valence_edge_eV": {"(+1/−1)": {"r²SCAN": 1.46, "HSE06": 2.36, "DD-PBE0": 3.04, "HISS": 2.92, "HSE06, relaxed": 2.39}, "(+1/0)": {"r²SCAN": 1.12, "HSE06": 2.16, "DD-PBE0": 2.81, "HISS": 2.59, "HSE06, relaxed": 2.2}, "(0/−1)": {"r²SCAN": 1.8, "HSE06": 2.55, "DD-PBE0": 3.27, "HISS": 3.25, "HSE06, relaxed": 2.58}}, "correlation_energy_U,_the_second_electron's_level_less_the_first's_eV": {"r²SCAN": 0.67, "HSE06": 0.39, "DD-PBE0": 0.46, "HISS": 0.66, "HSE06, relaxed": 0.38}, "stablest_of_these_charges_at_the_conduction_edge,_before_any_hop": {"r²SCAN": "−1", "HSE06": "−1", "DD-PBE0": "−1", "HISS": "−1", "HSE06, relaxed": "−1"}, "those_methods_agree_on_it": true, "notes": ["Adding this defect and undoing it lowered the cell by 1.42 eV in r²SCAN, so the search began again from the lower cell, in which the chosen O may have moved, and all values are counted from that."], "note_on_the_runs": "A run of rough relaxations has up to four, with the time of all and the steps of the longest.", "run_times": ["rough r²SCAN relaxations of a search, in our DFT code, 92 runs (180 atoms): 67 to 3,060 s each on 4 vCPUs (AMD EPYC, Intel Xeon).", "relaxations with a learned potential, and not DFT, 6 runs (180 atoms): 6 to 8 s each on one shared H100.", "r²SCAN relaxation and single point, in our DFT code, 6 runs (180 atoms): 192 to 471 s each on 8 vCPUs (AMD EPYC, Intel Xeon).", "single points in HSE06, DD-PBE0, HISS, with the search for lower states, in our DFT code, 4 runs (180 atoms): 44 to 105 s each on one H100.", "HSE06 relaxation and single point, in our DFT code, 4 runs (180 atoms): 23 to 41 s each on one H100.", "r²SCAN force constants by finite differences, in our DFT code, 3 runs (180 atoms): 325 to 502 s each on 8 vCPUs (AMD EPYC, Intel Xeon).", "the molecule N₂ in each method, with its modes, in our DFT code (2 atoms): 297 s on 8 vCPUs (AMD EPYC).", "the molecule O₂ in each method, in our DFT code (2 atoms): 52 s on one H200.", "single points in r²SCAN, HSE06, DD-PBE0, HISS, with the search for lower states, in our DFT code (180 atoms): 148 s on one H100.", "single points in HSE06, with the search for lower states, in our DFT code (180 atoms): 40 s on one H100."]}